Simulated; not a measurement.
{"reaction": "[Ge(OH)₅]⁻ + C₆H₆O ⇌ [Ge(C₆H₅O)(OH)₄]⁻ + H₂O", "what": "Exchange of hydroxide, oxide or water for C₆H₆O, to give Ge(IV) with 1 × phenolate, at a net charge of −1", "ligand": {"name": "phenolate", "as_a_neutral_molecule": "C₆H₆O", "SMILES_without_its_movable_protons,_and_with_its_donors_numbered": "[O-:1]c1ccccc1"}, "about": "An equilibrium in water at 25 °C and infinite dilution, of the sort that decides what wet etches, cleans and polishes dissolve and keep in solution. A complex here has one central atom, and is given in its lowest form found, with whatever number of bound waters that has. Ions and ligands are crossed to fill series, so many of these species would really precipitate, polymerise or react further, or form too slowly to be seen, and none of that is considered.", "series": ["Exchange of hydroxide, oxide or water for C₆H₆O, to give M(IV) with 1 × phenolate, at a net charge of −1", "Exchange of hydroxide, oxide or water for L, with a charge of 0, to give Ge(IV) with 1 × L, at a net charge of −1", "Exchange of hydroxide, oxide or water for C₆H₆O, to give Ge(IV) with n × phenolate, at a net charge of −1", "Exchange of hydroxide, oxide or water for C₆H₆O, to give Ge(IV) with 1 × phenolate, at a net charge of q"], "method": {"solvent": "There are two models of the water, both inside a continuum. The fuller one gives each solute 12 explicit outer waters, beyond any that are bound to its centre. The other has no outer waters. The continuum has no hydrogen bonds, and hydrates small or highly charged ions too weakly, so without outer waters a reaction that neutralises charge is often too favourable by many powers of ten.", "structures": "The learned potential OrbMol-v2, with a cheap continuum and corrections from DFT, searched the number of bound waters, the donors, the protons' places, the shape and the conformation. The lowest forms were then relaxed in B3LYP-D4 by PySCF, in C-PCM water with SMD's radii, with def2-SVP on H to F, def2-TZVP on heavier atoms (less the main groups' f functions), and diffuse functions on N, chalcogens and halogens. They were ranked by their free energy in ωB97M-V, the main method, less 8 kJ/mol for each bound water, which is our estimate of its gain from outer waters. The lowest was given outer waters, as were any close second and any likely form with one or two more bound waters, which may last only among outer ones. The lowest of those was then taken, by that method and the potential's vibrations, or by DFT's own where those were in doubt. It's used in every method. The model with no outer waters uses the form from which that cluster was begun, which needn't be its own lowest. Except under its clusters, a species is described below as it is with no outer waters.", "outer_waters": "The learned potential searched about 250 arrangements of the outer waters on that form, and B3LYP-D4 relaxed the whole of the likeliest cluster in which the solute keeps its protons and ligands. Its vibrations are from one-sided differences of DFT's forces, less the potential's estimate of their anharmonic error. A solute X has the chemical potential of X(H₂O)₁₂, less that of (H₂O)₁₂ at a twelfth of the liquid's concentration. One minimum so stands for the liquid's many arrangements. Bound waters may come off as it relaxes, which leaves more than 12 outer ones, and those further ones are subtracted at water's own chemical potential. The solute's conformation isn't searched again among the waters, so it may keep an inner hydrogen bond that they would really open. A free ligand, or an ion with only water's ligands, usually has the mean of two or three independent searches. Any CCSD(T) value with outer waters is ωB97M-V's, plus what CCSD(T) changes in the reaction without them, in which each proton is for this counted as H₃O⁺ less H₂O. There is none if a species has another form among the waters.", "free_energies": "All methods share the terms for nuclear motion: a rigid rotor with B3LYP-D4's unscaled harmonic vibrations, from differences of its forces, with Grimme's free-rotor entropy for modes under about 100 cm⁻¹. Small imaginary wavenumbers, which waters' nearly free turns often give, count as real. The terms include the spin's multiplicity and the symmetry number, which for a complex and its clusters is that of its donors on the nearest ideal polyhedron, halved if it's chiral and its ligand isn't. A linear complex has the whole molecule's, if that is larger. Other forms, conformers and orbital degeneracy aren't counted. Solutes are at 1 mol/L, and water is the pure liquid.", "energies": "Final energies are single points by PySCF, in the def2-TZVPD basis with density fitting, in SMD's continuum of water at 25 °C, with SMD18's radii for Br and I and at least 2 Å for each metal. Elements past Kr have def2's scalar-relativistic core potentials, and there is no other relativity, no spin–orbit coupling and no counterpoise correction. The second continuum is C-PCM, with 1.2 times the van der Waals radii (1.32 Å for H, and at least 2.4 Å for metals) and no surface tensions. The values in a vacuum are on the same structures. There most ions with two or more negative charges don't bind their last electrons, which only the basis holds in. CCSD(T) is a composite estimate of its basis limit in a vacuum, with ωB97M-V's solvation energy added: Hartree–Fock in quadruple zeta, MP2's correlation extrapolated from triple and quadruple zeta (both by PySCF), and Psi4's DLPNO-CCSD(T) less its local MP2 in triple zeta, with its normal cut-offs, but for a tight one on pairs and looser ones on triples. The bases are jun-cc-pV(n+d)Z for H, B to F and Al to Cl, cc-pwCVnZ for the d block, and aug-cc-pwCVnZ less its highest diffuse shell for the heavier p block, with core potentials from Cu on. The d block's outer cores and the heavier p block's d shells are correlated, and other cores are frozen. On 14 small reactions of ours, the local approximation was 0.014 eV (0.6% of their mean size) from canonical CCSD(T) on average, and at most 0.04 eV (3%), and bound every complex a little too weakly.", "water": "With outer waters, a water molecule's chemical potential is the step from (H₂O)₁₂ to (H₂O)₁₃, by the means of about 16 searches of each. Without them, it's that of one molecule in the continuum, at 55.34 mol/L.", "properties": "Charges, spins and Wiberg's bond orders are of ωB97M-V's orbitals in SMD, in intrinsic atomic orbitals that are built on the free atoms' Hartree–Fock orbitals. The frontier levels are that calculation's too, where the lowest empty one is often a diffuse state, and the dipole is about the centre of mass.", "tests": "Of 464 species that were searched again with twice the starts, 13 came out over 14 kJ/mol lower with outer waters, which is 2.5 powers of ten in a constant, and 13 as much higher. The largest fall was 25 kJ/mol. Of 925 searches of outer waters on ions that had several, 1 ended over 25 kJ/mol above their middle one, or the lower of two. Such a stray is left out, but wouldn't be noticed in a complex with a ligand, which nearly always has only one. In 189 reactions with no outer waters, ωB97M-V/def2-QZVPPD was 2.9 kJ/mol from the main method on average (4.2% of their free energies' mean size). In 189 reactions with no outer waters, ωB97M-V by Psi4 was 0.9 kJ/mol from the main method on average (1.3% of their free energies' mean size).", "runs": "The runs below include those on rival forms, whose warnings needn't apply to the forms that are used."}, "results": [{"model": "with 12 outer waters", "equation": "[Ge(OH)₅]⁻ + C₆H₆O ⇌ [Ge(C₆H₅O)(OH)₄]⁻ + H₂O", "known_error": "We found too few measured constants of this sort to check it. As a rough guide, this is the check of our binding constants. Against 553 binding constants that were measured, or follow from measured constants, ωB97M-V's values with 12 outer waters were 2.5 powers of ten off on average (50% of their mean size), with a mean error of +1.8.", "scatter": "Independent searches of one solute's outer waters scatter by about 6 kJ/mol, which here is a standard deviation of about 1.3 in the value.", "log₁₀ K of exchange": {"ωB97M-V": 1.0, "PBE0-D3(BJ)": 0.5, "r²SCAN-D4": 0.3, "CCSD(T)": 1.2}, "agreement": "The 4 methods agree in sign, and span 0.9, or 90% of ωB97M-V's value. They share the structures and the model of the water, whose errors aren't in that spread."}, {"model": "with no outer waters", "equation": "[Ge(OH)₅]⁻ + C₆H₆O ⇌ [Ge(C₆H₅O)(OH)₄]⁻ + H₂O", "known_error": "We found too few measured constants of this sort to check it. As a rough guide, this is the check of our binding constants. Against 553 binding constants that were measured, or follow from measured constants, ωB97M-V's values with no outer waters were 9.3 powers of ten off on average (185% of their mean size), with a mean error of +9.3.", "log₁₀ K of exchange": {"ωB97M-V": 0.0, "PBE0-D3(BJ)": 0.0, "r²SCAN-D4": 0.2, "LC-ωPBE-D3(BJ)": 0.1, "CCSD(T)": 0.2}, "agreement": "The 5 methods agree in sign, and span 0.2. They share the structures and the model of the water, whose errors aren't in that spread.", "in_another_continuum": {"ωB97M-V in C-PCM": 0.8}}], "free_energy's_parts_kJ_per_mol": {"ωB97M-V energy in a vacuum": -52.2, "ωB97M-V SMD solvation": 38.6, "B3LYP-D4 nuclear motion, with spin and symmetry": 13.7, "total with no outer waters": 0.1, "ωB97M-V change to the model with outer waters": -5.9, "total with 12 outer waters": -5.9}, "species": [{"species": "[Ge(OH)₅]⁻", "spin": "singlet", "coordination_number": 5, "shape": "trigonal bipyramidal", "bonds_to_the_centre": [{"donor": "OH", "B3LYP-D4_lengths_Å": [1.829, 1.829, 1.833, 1.875, 1.911], "ωB97M-V_bond_orders": [0.68, 0.67, 0.67, 0.6, 0.57]}], "ωB97M-V_charges_e": {"Ge": 1.7, "OH, on average": -0.54}, "most_positive_proton": {"on": "O", "ωB97M-V_charge_e": 0.395, "B3LYP-D4_bond_length_Å": 0.97}, "ωB97M-V_levels_eV": {"highest filled": -10.426, "lowest empty": 0.683}, "ωB97M-V_dipole_D": 5.75, "ωB97M-V_SMD_solvation_energy_kJ_per_mol": -310.9, "CCSD_T1_diagnostic": 0.0137, "B3LYP-D4_zero_point_energy_kJ_per_mol": 178.2, "B3LYP-D4_symmetric_stretch_of_the_bonds_to_the_centre_cm⁻¹": 607, "symmetry_number": 6, "searched": {"relaxations by the learned potential": 264, "constitutions ranked by DFT": 7, "forms that DFT began to relax": 7}, "other_forms": [{"form": "[GeO(OH)₃]⁻", "spin": "singlet", "shape": "tetrahedral", "donors": {"OH": 3, "O": 1}, "free_energy_above_it_with_no_outer_waters_kJ_per_mol": {"ωB97M-V": 12.7, "PBE0-D3(BJ)": 8.2, "r²SCAN-D4": 15.8, "LC-ωPBE-D3(BJ)": 8.3}}], "its_clusters_with_outer_waters": [{"hydrogen_bonds_given_to_the_outer_waters": 5, "hydrogen_bonds_taken_from_them": 7, "ωB97M-V_charge_on_them_e": -0.33, "B3LYP-D4_bonds_to_the_centre_Å": {"OH": [1.814, 1.826, 1.83, 1.887, 1.918]}, "ωB97M-V_chemical_potential_less_that_with_no_outer_waters_kJ_per_mol": -2.9}, {"hydrogen_bonds_given_to_the_outer_waters": 3, "hydrogen_bonds_taken_from_them": 6, "ωB97M-V_charge_on_them_e": -0.33, "B3LYP-D4_bonds_to_the_centre_Å": {"OH": [1.812, 1.829, 1.837, 1.879, 1.902]}, "ωB97M-V_chemical_potential_less_that_with_no_outer_waters_kJ_per_mol": -7.5}, {"hydrogen_bonds_given_to_the_outer_waters": 5, "hydrogen_bonds_taken_from_them": 6, "ωB97M-V_charge_on_them_e": -0.28, "B3LYP-D4_bonds_to_the_centre_Å": {"OH": [1.824, 1.827, 1.827, 1.871, 1.932]}, "ωB97M-V_chemical_potential_less_that_with_no_outer_waters_kJ_per_mol": 8.0}]}, {"species": "C₆H₆O", "spin": "singlet", "most_positive_proton": {"on": "O", "ωB97M-V_charge_e": 0.419, "B3LYP-D4_bond_length_Å": 0.97}, "ωB97M-V_most_negative_donor's_charge_e": -0.57, "ωB97M-V_levels_eV": {"highest filled": -8.625, "lowest empty": 1.173}, "ωB97M-V_dipole_D": 1.96, "ωB97M-V_SMD_solvation_energy_kJ_per_mol": -23.2, "CCSD_T1_diagnostic": 0.0111, "B3LYP-D4_zero_point_energy_kJ_per_mol": 273.9, "symmetry_number": 1, "searched": {"relaxations by the learned potential": 132, "constitutions ranked by DFT": 1, "forms that DFT began to relax": 1}, "its_clusters_with_outer_waters": [{"hydrogen_bonds_given_to_the_outer_waters": 1, "hydrogen_bonds_taken_from_them": 2, "ωB97M-V_charge_on_them_e": 0.02, "ωB97M-V_chemical_potential_less_that_with_no_outer_waters_kJ_per_mol": 15.0}, {"hydrogen_bonds_given_to_the_outer_waters": 1, "hydrogen_bonds_taken_from_them": 2, "ωB97M-V_charge_on_them_e": 0.0, "ωB97M-V_chemical_potential_less_that_with_no_outer_waters_kJ_per_mol": 13.9}, {"hydrogen_bonds_given_to_the_outer_waters": 1, "hydrogen_bonds_taken_from_them": 2, "ωB97M-V_charge_on_them_e": 0.0, "ωB97M-V_chemical_potential_less_that_with_no_outer_waters_kJ_per_mol": 15.1}]}, {"species": "[Ge(C₆H₅O)(OH)₄]⁻", "spin": "singlet", "coordination_number": 5, "shape": "trigonal bipyramidal", "opposite_each_other": ["OH and phenolic O of C₆H₅O"], "bonds_to_the_centre": [{"donor": "phenolic O of C₆H₅O", "B3LYP-D4_lengths_Å": [1.945], "ωB97M-V_bond_orders": [0.49]}, {"donor": "OH", "B3LYP-D4_lengths_Å": [1.817, 1.818, 1.822, 1.872], "ωB97M-V_bond_orders": [0.69, 0.69, 0.69, 0.61]}], "ωB97M-V_charges_e": {"Ge": 1.7, "C₆H₅O": -0.63, "OH, on average": -0.52}, "most_positive_proton": {"on": "O", "ωB97M-V_charge_e": 0.398, "B3LYP-D4_bond_length_Å": 0.97}, "ωB97M-V_levels_eV": {"highest filled": -8.109, "lowest empty": 0.764}, "ωB97M-V_dipole_D": 6.35, "ωB97M-V_SMD_solvation_energy_kJ_per_mol": -264.8, "CCSD_T1_diagnostic": 0.0132, "B3LYP-D4_zero_point_energy_kJ_per_mol": 390.0, "symmetry_number": 3, "searched": {"relaxations by the learned potential": 176, "constitutions ranked by DFT": 8, "forms that DFT began to relax": 9}, "B3LYP-D4_harmonic_wavenumbers_cm⁻¹": "13 62 71 127 148 209 217 229 247 265 290 300 304 326 342 381 424 520 526 540 588 614 634 638 641 708 779 835 855 875 909 914 936 944 992 1002 1013 1042 1090 1146 1170 1289 1311 1357 1476 1511 1619 1644 3168 3174 3185 3194 3207 3787 3791 3808 3810", "B3LYP-D4_atoms_Å": "Ge 0.000 0.000 0.000; O -0.249 -1.464 -1.257; C -0.959 -1.529 -2.394; C -0.832 -2.691 -3.187; C -1.551 -2.830 -4.375; C -2.417 -1.818 -4.809; C -2.549 -0.664 -4.029; C -1.834 -0.514 -2.837; H -0.158 -3.482 -2.849; H -1.433 -3.741 -4.969; H -2.979 -1.927 -5.740; H -3.220 0.138 -4.350; H -1.955 0.396 -2.247; O -1.751 -0.043 0.484; O 1.202 -1.083 0.828; O 0.232 1.345 1.282; O 0.593 1.027 -1.383; H -2.219 -0.745 0.008; H 1.289 -1.904 0.319; H 1.172 1.547 1.396; H 0.784 1.919 -1.053", "its_clusters_with_outer_waters": [{"hydrogen_bonds_given_to_the_outer_waters": 3, "hydrogen_bonds_taken_from_them": 7, "ωB97M-V_charge_on_them_e": -0.31, "B3LYP-D4_bonds_to_the_centre_Å": {"phenolic O of C₆H₅O": [1.973], "OH": [1.81, 1.819, 1.821, 1.858]}, "ωB97M-V_chemical_potential_less_that_with_no_outer_waters_kJ_per_mol": -1.1}], "the_first_cluster's_B3LYP-D4_atoms_Å": "Ge 0.000 0.000 0.000; O -0.552 -1.779 -0.649; C -1.243 -2.094 -1.768; C -1.276 -3.446 -2.165; C -1.982 -3.836 -3.305; C -2.670 -2.890 -4.075; C -2.642 -1.548 -3.682; C -1.939 -1.146 -2.542; H -0.743 -4.185 -1.563; H -1.993 -4.891 -3.593; H -3.220 -3.196 -4.968; H -3.175 -0.795 -4.270; H -1.935 -0.095 -2.253; O -1.712 0.430 0.397; O 0.977 -0.866 1.267; O 0.487 1.693 0.590; O 0.778 0.225 -1.631; H -2.365 -0.292 0.251; H 1.211 -1.787 1.004; H 1.438 1.802 0.797; H 1.187 1.104 -1.678; O -0.722 -1.424 3.428; H -1.307 -0.633 3.435; H -0.042 -1.197 2.754; O 1.696 3.937 3.470; H 0.775 3.678 3.204; H 1.813 3.583 4.364; O -3.774 -1.477 0.336; H -3.856 -1.787 -0.579; H -3.210 -2.153 0.775; O 3.072 2.385 1.620; H 2.636 2.965 2.290; H 3.177 1.516 2.078; O 3.106 -0.111 2.759; H 2.303 -0.383 2.246; H 2.820 -0.089 3.684; O -2.228 0.905 3.028; H -3.189 0.887 3.158; H -2.092 0.765 2.054; O -0.017 -5.184 1.698; H 0.236 -5.274 2.629; H -0.727 -4.496 1.691; O -1.776 -3.076 1.461; H -1.271 -2.675 0.713; H -1.500 -2.530 2.237; O 1.550 -3.392 0.213; H 0.819 -3.016 -0.320; H 1.109 -4.080 0.761; O -0.707 3.229 2.422; H -0.301 2.669 1.703; H -1.305 2.598 2.870; O 1.732 -1.799 -3.241; H 1.018 -2.455 -3.239; H 1.393 -1.075 -2.663; O 5.452 3.405 0.724; H 4.605 3.039 1.083; H 5.979 3.617 1.509"}], "run_times": ["a search by a learned potential (OrbMol-v2, with a cheap continuum), with single points by B3LYP-D4 in C-PCM water in PySCF, 3 runs (3 to 13 atoms): 18 to 106 s each on 8 vCPUs (AMD EPYC, Intel Xeon).", "relaxation of the likeliest forms by B3LYP-D4 in C-PCM water, in PySCF, 3 runs (3 to 13 atoms): 17 to 216 s each on 4 vCPUs (AMD EPYC).", "a search by a learned potential (OrbMol-v2, with a cheap continuum), with single points and forces by B3LYP-D4 in C-PCM water in PySCF, 2 runs (14 to 24 atoms): 85 to 498 s each on 8 vCPUs (AMD EPYC, Intel Xeon).", "relaxation of the likeliest forms by B3LYP-D4 in C-PCM water, in PySCF, 2 runs (14 to 24 atoms): 85 to 693 s each on 8 vCPUs (AMD EPYC, Intel Xeon).", "vibrations by B3LYP-D4 in C-PCM water, in PySCF, 4 runs (3 to 13 atoms): 5 to 254 s each on 4 vCPUs (AMD EPYC).", "def2-TZVPD single points in PySCF, in four functionals in SMD water, and in ωB97M-V also in C-PCM and a vacuum, 10 runs (3 to 21 atoms): 11 to 679 s each on 4 vCPUs (AMD EPYC, Intel Xeon).", "a search for forms with more bound waters by a learned potential (OrbMol-v2, with a cheap continuum), with single points by B3LYP-D4 in C-PCM water in PySCF, 2 runs (14 to 24 atoms): 29 to 86 s each on 8 vCPUs (AMD EPYC).", "a search of outer waters by a learned potential (OrbMol-v2, with a cheap continuum), 7 runs (47 to 57 atoms): 500 to 1,318 s each on 32 vCPUs (AMD EPYC, Intel Xeon).", "relaxation with outer waters by B3LYP-D4 in C-PCM water, in PySCF, 7 runs (47 to 57 atoms): 419 to 1,426 s each on 16 vCPUs (AMD EPYC).", "vibrations with outer waters by B3LYP-D4 in C-PCM water, in PySCF, 12 runs (47 to 57 atoms): 1,013 to 2,755 s each on 32 vCPUs (AMD EPYC, Intel Xeon).", "def2-TZVPD single points in PySCF, in three functionals in SMD water, 6 runs (47 to 49 atoms): 666 to 793 s each on 16 vCPUs (AMD EPYC).", "vibrations by B3LYP-D4 in C-PCM water, in PySCF (21 atoms): 611 s on 16 vCPUs (AMD EPYC).", "def2-TZVPD single points in PySCF, in three functionals in SMD water (57 atoms): 954 s on 32 vCPUs (AMD EPYC)."]}